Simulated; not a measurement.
{"formula": "SnTe", "space_group": "Cmcm", "property": "one free layer's structure and bands, and the energy to peel it off the crystal", "method": {"name": "r²SCAN+rVV10, with HSE06 for the gap that is marked so", "program": "dft", "known_error": "In our tests its exfoliation energies lay within the wide scatter of measurements for three crystals and 35% under the one measurement for a fourth, the gaps of 11 monolayers were on average a fifth narrower than tunnelling spectra give on a substrate (which itself narrows them), and the ionisation energies of three dichalcogenides were within 0.15 eV of the usual values on a substrate, so that with the narrow gaps their affinities came out 0.4 to 0.6 eV too large, while wide-gap BN's ionisation energy was 1.5 eV too small. Those tests were all without HSE06."}, "notes": ["The layer's other figures leave out spin–orbit coupling.", "The layer was relaxed with about 14 Å of vacuum between its images, keeping its symmetry, and wasn't tested for distortions or unstable vibrations. Its cell is converged to about 0.3% by its stress, with any steps made between relaxations in fixed cells.", "The space group and the ground state are the bulk crystal's, as are the sizes of the errors in the later notes, though their warnings about the method hold for the layer too."], "caution": "Some of these results are doubtful; see the notes after them.", "values": {"exfoliation_energy_meV_per_Å2": 27.6, "exfoliation_energy_meV_per_atom": 140, "layer_band_gap_eV": 0.83, "layer_gap_is_direct": true, "layer_valence_top_at": "a point 0.8 of the way from Γ to X", "layer_conduction_bottom_at": "a point 0.8 of the way from Γ to X", "layer_band_gap_hse06_eV": 1.02, "layer_band_gap_with_spin_orbit_eV": 0.67, "layer_ionisation_energy_eV": 4.15, "layer_electron_affinity_eV": 3.32, "layer_magnetic_order": "none", "layer_thickness_between_outermost_nuclei_Å": 3.08, "layer_strain_when_freed_percent": {"least": 0.0, "greatest": 0.4}, "layer_spacing_in_the_crystal_Å": 6.22, "shortest_contact_between_layers_Å": 3.94}, "structure": {"free_layer": {"layer_group_in_its_standard_setting": "p4/nmm", "cell": {"a": 4.523, "b": 4.523, "gamma": 90.0}, "columns": ["element", "x", "y", "height_Å"], "atoms": [["Sn", 0.5, 0.5, -1.349], ["Sn", 0.0, 0.0, 1.349], ["Te", 0.0, 0.0, -1.538], ["Te", 0.5, 0.5, 1.538]], "relaxed_in": "r²SCAN+rVV10"}, "bulk_crystal": {"cell": {"a": 4.505, "b": 12.434, "c": 4.523}, "sites": [["Sn", "4c", 0, 0.1296, 0.25], ["Te", "4c", 0, 0.3634, 0.25]], "relaxed_in": "r²SCAN+rVV10", "starting_structure": "a calculated one from the Alexandria database"}}, "ground_state": {"method": "r²SCAN+rVV10", "program": "dft", "energy_above_hull_meV_per_atom": 26, "magnetic_order": "none"}, "notes_on_the_results": {"notes": ["Where the edges lie is less sure than the gap, since other valleys may come close.", "In HSE06, by the DFT code, at the same positions and without spin–orbit coupling, the layer's gap is 1.02 eV, direct or nearly so. The crystal's gap in HSE06 is 0.21 eV.", "In the DFT code's r²SCAN+rVV10, the layer's gap is 0.67 eV with spin–orbit coupling and 0.83 eV without.", "The shortest contact between the crystal's layers is Sn–Sn, which may be partly a chemical bond, unlike those in the van der Waals crystals of our tests.", "The remaining notes are on the crystal's structure and ground state.", "The crystal lies 26 meV per atom above another structure of this formula, a measured one (COD 4031692) in space group Fm-3m.", "The ground state's bands, in r²SCAN+rVV10, touch or overlap only slightly, and that functional can close a real gap."]}, "run_times": {"this_property": ["r²SCAN+rVV10 single point, 3 runs (4 atoms, 1,584 k-points): 11 to 26 s each on 16 vCPUs, summing to 50 s.", "r²SCAN+rVV10 single point, 3 runs (4 atoms, cell with vacuum): from 6 s (32 k-points) to 19 s (144 k-points) on 4 vCPUs (Intel Xeon), summing to 32 s.", "r²SCAN+rVV10 relaxation in a fixed cell, 3 runs (4 atoms, 144 k-points, cell with vacuum): from 8 s (4 steps) to 22 s (6 steps) on 4 vCPUs, summing to 44 s.", "r²SCAN+rVV10 single point with band energies, 12 runs (4 atoms, 49 k-points, cell with vacuum): from 12 s (bands at 25 k-points) to 23 s (bands at 58 k-points) on 4 vCPUs (Intel Xeon), summing to 3.1 min.", "HSE06 single point with band energies, 6 runs (4 atoms): from 9 s (144 k-points, bands at 1 k-point) to 19 s (144 k-points, bands at 9 k-points) on 16 vCPUs, summing to 87 s.", "r²SCAN+rVV10+SOC single point with band energies, 2 runs (4 atoms, 32 k-points, cell with vacuum): 5 s (with a search for the band edges over many further k-points) and 9 s (bands at 16 k-points) on 16 vCPUs (Intel Xeon).", "Together these used 58 vCPU-minutes."]}}